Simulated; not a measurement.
{"formula": "BaIrAl4", "space_group": "Pmma", "property": "Bader charges", "method": {"name": "r²SCAN, with Bader's analysis of the density", "program": "our DFT code", "known_error": "In our tests on over 100 crystals, our DFT code's and VASP's mean charges of an element differed by 0.01 e in the median, and by about 0.3 e at most, in perchlorates, where our DFT code's match a calculation with all the electrons."}, "notes": ["Sites are numbered by element in the order of the structure's list, and are given only where an element's atoms differ by 0.05 e or more.", "A Bader charge is not an oxidation state: in a salt it's usually smaller, and in an alloy it also counts how the atoms share the space.", "Our own script averages the atoms' charges, and gives any maximum of the density on a bond between two like atoms of a non-metal or metalloid to those atoms.", "Electrons between the atoms, as in an electride, count as an atom's unless the density has a maximum there.", "The values leave out spin–orbit coupling."], "structure": {"cell": {"a": 7.97, "b": 4.158, "c": 7.836}, "sites": [["Ba", "2e", 0.25, 0, 0.4027], ["Ir", "2e", 0.25, 0, 0.8353], ["Al", "2a", 0, 0, 0], ["Al", "2f", 0.25, 0.5, 0.0551], ["Al", "4j", 0.073, 0.5, 0.7508]], "relaxed_in": "r²SCAN", "starting_structure": "a calculated one, made by putting other elements into a structure from the Materials Project or the Crystallography Open Database and relaxing it with the learned potential PET-OMat"}, "values": {"mean_charges_e": {"Ba": 1.15, "Ir": -5.11, "Al": 0.99}, "charges_of_unlike_sites_e": {"Al1": 1.74, "Al2": 0.62, "Al3": 0.8}, "mean_basin_volumes_Å3": {"Ba": 28.0, "Ir": 42.1, "Al": 14.9}}, "ground_state": {"method": "r²SCAN", "program": "our DFT code", "energy_above_hull_meV_per_atom": 8, "magnetic_order": "none"}, "run_times": {"this_property": ["Our DFT code, r²SCAN single point with Bader charges (12 atoms, 350 k-points): 12 s on 16 vCPUs (AMD EPYC)."]}}